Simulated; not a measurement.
{"formula": "Ba6Sr8Ir", "space_group": "R-3", "property": "orbital make-up of the electronic states", "method": {"name": "r²SCAN, with Löwdin's projections of the states", "program": "our DFT code", "known_error": "In our tests on 61 crystals, our DFT code and VASP agreed within 0.05 eV on a centre and 1 point on a share nine times in ten, but another choice of orbitals often changes a share by 10 to 60% of itself, and typically moves a centre by 0.1 eV, or by 0.3 for an early metal's d and 0.7 for a metal's p."}, "notes": ["Our DFT code projects the states on free atoms' orbitals, made orthogonal by Löwdin's method, and our own script averages over energy, so counts and shares are approximate.", "The values leave out spin–orbit coupling.", "The remaining notes are on the crystal's structure and ground state.", "r²SCAN can give a metal moments that are too large, or that the real one lacks, and can choose the wrong order."], "caution": "Some of these results are doubtful; see the notes after them.", "values": {"filled_shells": null, "shares_at_the_fermi_level_percent": null}, "structure": {"cell": {"a": 11.7, "c": 21.673}, "sites": [["Ba", "18f", 0.0524, 0.2424, 0.4164], ["Sr", "6c", 0, 0, 0.2469], ["Sr", "18f", 0.0495, 0.2252, 0.9211], ["Ir", "3a", 0, 0, 0]], "relaxed_in": "r²SCAN", "starting_structure": "a calculated one from the Alexandria database"}, "ground_state": {"method": "r²SCAN", "program": "our DFT code", "energy_above_hull_meV_per_atom": 13, "magnetic_order": "ferromagnetic", "kind_of_order_is_decided_in_this_method": false}, "notes_on_the_results": {"notes": ["A run for this analysis departs from the ground state's: a moment differs by 0.61 μB. So one of the two isn't converged, or they are in different states. For that reason its figures, which follow, don't count as the crystal's values. Filled states per atom, of the shells that this analysis covers, with their centre, and in brackets their mean energies around the 10% and the 90% mark: Ba 5p, 6.0 electrons at −14.81 eV (−14.94 to −14.70); Ir 5d, 9.0 electrons at −1.85 eV (−1.96 to −1.48). Energies are from the Fermi level, and states are counted down to −12 eV, or −17 for Ba 5p. A shell may have gaps between its marks, and a little weight in a distant band can pull either one far out.", "A run for this analysis departs from the ground state's: a moment differs by 0.61 μB. So one of the two isn't converged, or they are in different states. For that reason its figures, which follow, don't count as the crystal's values. States at the Fermi level, per eV and per atom of each element: Ba 5d 1.160, Sr 4d 0.680 and Ir 5d 0.069. So the states there are 47% Ba 5d, 36% Sr 4d and 16% in other orbitals. The d shells of Ba and Sr are wide enough to take in part of their neighbours' states, so their shares can be too high. All the states, of both spins, per eV and atom: 0.994 at the Fermi level. Below it they average 0.963 over 0.3 eV and 0.887 over 1.5 eV, and above it 1.267 and 1.716. Within 1.5 eV of the Fermi level, and averaged over about 0.1 eV, that density is highest (2.10) at +1.30 eV. It is lowest (0.60) at −1.35 eV.", "The remaining notes are on the crystal's structure and ground state.", "The magnetic order is undecided, since no order with opposed spins was tried."]}, "run_times": {"this_property": ["Our DFT code, r²SCAN single point with density of states, 8 runs (15 atoms, 7×7×7 k-mesh for the density of states, spin-polarised): from 3.7 min (4×4×4 k-mesh) to 10 min (6×6×6 k-mesh) on 16 vCPUs (AMD EPYC), summing to 45 min.", "Of these, the runs added for the analysis of the shells (methods run: r²SCAN) used 6.2 vCPU-hours.", "Of these, the runs added for the analysis of the Fermi level (methods run: r²SCAN) used 5.9 vCPU-hours.", "A calculation may also rest on runs that weren't added for it."]}}